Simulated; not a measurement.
{"formula": "ErTeI", "space_group": "Pmmn", "property": "orbital make-up of the electronic states", "method": {"name": "r²SCAN+rVV10, with Löwdin's projections of the states", "program": "our DFT code", "known_error": "In our tests on 61 crystals, our DFT code and VASP agreed within 0.05 eV on a centre and 1 point on a share nine times in ten, but another choice of orbitals often changes a share by 10 to 60% of itself, and typically moves a centre by 0.1 eV, or by 0.3 for an early metal's d and 0.7 for a metal's p."}, "notes": ["Our DFT code projects the states on free atoms' orbitals, made orthogonal by Löwdin's method, and our own script averages over energy, so counts and shares are approximate.", "A shell's centre is the mean energy of the middle 80% of its filled states, over all its element's atoms, and its marks are the means around their 10% and 90% points. Its count includes its share of the bonds, so a formally empty shell has one too.", "Energies are from the valence-band top, and states are counted down to −17 eV. A shell may have gaps between its marks, so its centre is a mean and needn't be a level. Weight in a distant band can pull a mark far out, and the centre too.", "The shares of the highest filled and the lowest empty state are means over any states that are degenerate with them. Those within 0.3 eV can differ, since a flatter band nearby can outweigh that state.", "The rest of the states lies in shells that aren't named, such as most elements' outer s, or in no orbital, as between the atoms. Most metals' empty p shells aren't projected on, so their neighbours' counts and shares take in part of that weight.", "The d shell of Er is wide enough to take in part of the neighbours' states, so its weight in the filled states can be too high.", "These states are calculated without spin–orbit coupling, which would split I 5p and Te 5p.", "The remaining notes are on the crystal's structure and ground state.", "Er is calculated as trivalent, with its 4f electrons held in the core, so their moment and levels are left out. Its PAW file is pslibrary's, regenerated with an added f projector that was set by agreement with VASP.", "The gap in r²SCAN+rVV10 is typically 20 to 30% too narrow, by our tests.", "With spin–orbit coupling a gap in r²SCAN+rVV10 is usually too narrow, so it needn't be nearer the real one than the gap without.", "The ground state's values with spin–orbit coupling are our DFT code's without it, plus the changes that VASP finds in r²SCAN, since our DFT code can't add it with our PAW files that hold 4f electrons in the core."], "caution": "The crystal's structure or ground state is in some doubt; see the notes after the results.", "values": {"filled_shells": {"Er 5d": {"electrons_per_atom": 1.9, "centre_eV": null, "lower_mark_eV": null, "upper_mark_eV": -1.1}, "Te 5s": {"electrons_per_atom": 1.7, "centre_eV": -10.35, "lower_mark_eV": -10.7, "upper_mark_eV": -9.4}, "Te 5p": {"electrons_per_atom": 4.6, "centre_eV": -1.86, "lower_mark_eV": -3.4, "upper_mark_eV": -0.7}, "I 5p": {"electrons_per_atom": 5.3, "centre_eV": -2.3, "lower_mark_eV": -3.4, "upper_mark_eV": -1.1}}, "shares_within_0.3_eV_of_the_valence_band_top_percent": {"Te 5p": 71, "I 5p": 18, "Er 5d": 9, "the rest": 1}, "shares_within_0.3_eV_of_the_conduction_band_bottom_percent": {"Er 5d": 81, "Te 5p": 7, "I 5p": 5, "the rest": 6}, "shares_of_the_highest_filled_state_percent": {"Te 5p": 75, "I 5p": 19, "Er 5d": 6, "the rest": 1}, "shares_of_the_lowest_empty_state_percent": {"Er 5d": 83, "Te 5p": 9, "I 5p": 4, "the rest": 5}}, "structure": {"origin_choice": 2, "cell": {"a": 4.27, "b": 6.034, "c": 8.617}, "sites": [["Er", "2a", 0.25, 0.25, 0.1332], ["Te", "2b", 0.25, 0.75, 0.1184], ["I", "2b", 0.25, 0.75, 0.6221]], "relaxed_in": "r²SCAN+rVV10", "starting_structure": "a calculated one, made by putting other elements into a structure from the Materials Project or the Crystallography Open Database and relaxing it with the learned potential PET-OMat"}, "ground_state": {"method": "r²SCAN+rVV10", "program": "our DFT code", "energy_above_hull_meV_per_atom": 4, "magnetic_order_without_4f_moments": "none"}, "notes_on_the_results": {"notes": ["Part of Er 5d lies far down, among the s bands, which pull its lower mark down to −9.7 eV, and can pull its centre too, which comes out at −2.89 eV, so neither is given as a value.", "The remaining notes are on the crystal's structure and ground state.", "The crystal's relaxation moved far from the starting structure.", "The ground state's band edges weren't searched for again with spin–orbit coupling, so its gap with that may be too wide."]}, "run_times": {"this_property": ["Our DFT code, r²SCAN+rVV10 single point with density of states (6 atoms, 72 k-points, 819-point k-mesh for the density of states): 17 s on 16 vCPUs (Intel Xeon)."]}}